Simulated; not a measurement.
{"formula": "Sc3BrCl7", "space_group": "Cm", "property": "electric field gradients and quadrupole couplings", "method": {"name": "r²SCAN+rVV10", "program": "dft", "known_error": "In our tests on 74 crystals, none a known magnet or with a U, 83 quadrupole couplings lay typically 10% from the measured ones, but small ones can be far off, and in four salts with nearly degenerate d orbitals Fe's Mössbauer splittings were mostly 1.6 to 3 times too large."}, "notes": ["The gradients are those of the magnetic state, whose order, uneven filling of the orbitals or slight distortion can give a site a gradient or an asymmetry that the structure's symmetry forbids. An NQR line leaves out the hyperfine field of that order, which would split it.", "The remaining notes are on the crystal's structure and ground state.", "Without a U, r²SCAN+rVV10 can turn an insulating oxide or halide with moments into a metal.", "r²SCAN+rVV10 can give a metal moments that are too large, or that the real one lacks, and can choose the wrong order."], "caution": "Some of these results are doubtful; see the notes after them.", "values": {"sites": null}, "structure": {"cell": {"a": 12.696, "b": 7.35, "c": 8.586, "beta": 136.11}, "sites": [["Sc", "2a", 0, 0, 0], ["Sc", "4b", 0.2494, 0.2488, 1.0023], ["Br", "2a", 0.6957, 0, 0.7205], ["Cl", "2a", 0.2141, 0, 0.7712], ["Cl", "2a", 0.2884, 0, 0.2531], ["Cl", "2a", 0.7858, 0, 0.2329], ["Cl", "4b", 0.0261, 0.2394, 0.2323], ["Cl", "4b", 0.4722, 0.2594, 0.7678]], "relaxed_in": "r²SCAN+rVV10", "starting_structure": "a calculated one from the Alexandria database"}, "ground_state": {"method": "r²SCAN+rVV10", "program": "dft", "energy_above_hull_meV_per_atom": 21, "magnetic_order": "ferromagnetic", "kind_of_order_is_decided_in_this_method": false}, "notes_on_the_results": {"notes": ["The gradients are for atoms at rest. Vzz is the tensor's principal value of largest size, in 10²¹ V/m², and η its asymmetry. C_Q is the size of eQVzz/h, for ³⁵Cl, which has spin 3/2 and Q = −81.7 mb (Stone, IAEA, INDC(NDS)-0833, 2021). A site's number counts its element's sites in the structure's order. None is given as a value, since a gradient at Cl didn't settle.", "At Cl1, Vzz = −6.77 at 90° to its shortest bond (to Sc) and η = 0.27, so ³⁵Cl has C_Q = 13.4 MHz and its NQR line at 6.77 MHz.", "The gradient at Cl2 didn't settle, since its Vzz of about −0.74 changes by 0.19 on a coarser mesh of k-points.", "At Cl3, Vzz = −6.91 at 90° to its shortest bond (to Sc) and η = 0.29, so ³⁵Cl has C_Q = 13.7 MHz and its NQR line at 6.92 MHz.", "At Cl4, Vzz = −7.06 at 90° to its shortest bond (to Sc) and η = 0.25, so ³⁵Cl has C_Q = 13.9 MHz and its NQR line at 7.04 MHz.", "At Cl5, Vzz = −6.85 at 89° to its shortest bond (to Sc) and η = 0.21, so ³⁵Cl has C_Q = 13.5 MHz and its NQR line at 6.82 MHz.", "By Löwdin's projections, Cl3's p orbital along the axis of Vzz holds 1.89 electrons, and the two across it 1.79 each on average; Cl4's p orbital along the axis of Vzz holds 1.89 electrons, and the two across it 1.79 each on average; Cl5's p orbital along the axis of Vzz holds 1.89 electrons, and the two across it 1.79 each on average. These counts move charge from anions to cations, so they compare only between sites with like neighbours, and to about 0.03 electron. In our tests an imbalance of under 0.2 electron followed the gradient poorly.", "Vzz at other sites: Sc1 +2.47, Sc2 +2.58, Br +1.69.", "At another element's site that isn't called unsure, a coarser mesh of k-points may change the gradient by up to a quarter, or by 0.04 × 10²¹ V/m² where it is small.", "The remaining notes are on the crystal's structure and ground state.", "The magnetic order is undecided, since the lowest states are too close to rank with confidence.", "The ground state's Fermi level lies about 0.2 eV above a gap of about 3.5 eV, with 1 electron between them for every 11 atoms."]}, "run_times": {"this_property": ["r²SCAN+rVV10 single point with electric field gradients, 2 runs (11 atoms, spin-polarised): 1.7 min (7×7×7 k-mesh) and 2.7 min (9×9×9 k-mesh) on 16 vCPUs (Intel Xeon).", "r²SCAN+rVV10 single point (11 atoms, 360 k-points, spin-polarised): 78 s on 16 vCPUs (Intel Xeon).", "Together these used 91 vCPU-minutes."]}}